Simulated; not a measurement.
{"formula": "Sr2RhCu3Sn4", "space_group": "P-4m2", "property": "Mössbauer parameters", "of": {"nucleus": "119Sn"}, "method": {"name": "r²SCAN", "program": "dft", "known_error": "In our tests its isomer shifts missed 27 measured ones by 0.12 mm/s on average, and its splittings were typically a quarter off, and too large for tin(II)."}, "notes": ["The parameters are for atoms at rest. Velocities are for the γ ray of 23.87 keV. The splitting has the sign of eQVzz, for the excited level's tabulated quadrupole moment Q of −132 mb (Stone, IAEA, INDC(NDS)-0833, 2021). A site's number counts its element's sites in the structure's order.", "The isomer shift is against CaSnO₃ or SnO₂, from the density at the nucleus by a straight line that is fitted to the measured shifts of 27 sites. How well it ranks similar crystals hasn't been tested.", "Spin–orbit coupling is left out, which can move the gradients at and beside Sn. In our tests it moved some heavy elements' by next to nothing, and Bi's in Bi₂Se₃ by over half."], "structure": {"cell": {"a": 4.541, "c": 10.772}, "sites": [["Sr", "2g", 0, 0.5, 0.2435], ["Rh", "1a", 0, 0, 0], ["Cu", "1b", 0.5, 0.5, 0], ["Cu", "2g", 0, 0.5, 0.6346], ["Sn", "1c", 0.5, 0.5, 0.5], ["Sn", "1d", 0, 0, 0.5], ["Sn", "2g", 0, 0.5, 0.8777]], "relaxed_in": "r²SCAN", "starting_structure": "a calculated one from the Alexandria database"}, "values": {"sites": {"Sn1": {"isomer_shift_mm_per_s": 2.03, "quadrupole_splitting_mm_per_s": 1.36, "Vzz_1e21_V_per_m2": -16.4, "asymmetry": 0, "Vzz_axis": "along c"}, "Sn2": {"isomer_shift_mm_per_s": 2.04, "quadrupole_splitting_mm_per_s": 1.37, "Vzz_1e21_V_per_m2": -16.5, "asymmetry": 0, "Vzz_axis": "along c"}, "Sn3": {"isomer_shift_mm_per_s": 1.75, "quadrupole_splitting_mm_per_s": 0.39, "Vzz_1e21_V_per_m2": -4.56, "asymmetry": 0.46, "Vzz_axis": "at right angles to c"}}, "mean_isomer_shift_mm_per_s": 1.89}, "ground_state": {"method": "r²SCAN", "program": "dft", "energy_above_hull_meV_per_atom": 47, "magnetic_order": "none"}, "notes_on_the_results": {"notes": ["By Löwdin's projections, Sn1's valence shell holds 1.46 s and 2.93 p electrons, of which the p orbital along the axis of Vzz holds 1.16 electrons, and the two across it 0.89 each on average; Sn2's valence shell holds 1.46 s and 2.94 p electrons, of which the p orbital along the axis of Vzz holds 1.16 electrons, and the two across it 0.89 each on average; Sn3's valence shell holds 1.37 s and 3.04 p electrons, of which the p orbital along the axis of Vzz holds 0.97 electrons, and the two across it 1.03 each on average. These counts move charge from anions to cations, so they compare only between sites with like neighbours, and to about 0.03 electron. In our tests such counts followed large changes of a gradient, but not always those of about 10%. In a few test crystals an s electron was worth about +3.6 mm/s of shift, and a p electron −0.4."]}, "run_times": {"this_property": ["r²SCAN single point with electric field gradients (10 atoms, 1,800 k-points): 22 s on 16 vCPUs (AMD EPYC).", "r²SCAN single point with electric field gradients (10 atoms, 784 k-points): 67 s on 4 vCPUs (AMD EPYC).", "r²SCAN single point (10 atoms, 384 k-points): 50 s on 4 vCPUs (AMD EPYC).", "Together these used 14 vCPU-minutes."]}}